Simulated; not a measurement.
{"formula": "PaI4Cl", "space_group": "I4/m", "property": "electric field gradients and quadrupole couplings", "method": {"name": "r²SCAN+rVV10", "program": "dft", "known_error": "In our tests on 74 crystals, 83 quadrupole couplings of various elements lay typically 10% from the measured ones, and within 25% four times in five, though small ones can be far off."}, "notes": ["The gradients are for atoms at rest. Vzz is the tensor's principal value of largest size. A coupling is the size of eQVzz/h, for the isotope's tabulated quadrupole moment Q (Stone, IAEA, INDC(NDS)-0833, 2021). The gradients are calculated with harder PAW data than usual, which can change the gradients at elements other than Pa by about a tenth.", "Spin–orbit coupling is left out, which can move the gradients at and beside Pa and I. In our tests it moved some heavy elements' by next to nothing, and Bi's in Bi₂Se₃ by over half.", "The remaining notes are on the crystal's structure and ground state.", "Few compounds of Pa have been made, so a missing competing phase is likelier than usual.", "Where empty 5f levels set the gap, that in r²SCAN+rVV10 can be far narrower than a hybrid functional's, and we haven't tested it against measurement.", "With spin–orbit coupling a gap in r²SCAN+rVV10 is usually too narrow, so it needn't be nearer the real one than the gap without."], "caution": "Some of these results are doubtful; see the notes after them.", "values": {"sites": {"Pa": {"Vzz_1e21_V_per_m2": 18.8, "asymmetry": 0.0, "Vzz_axis": "along c (towards a neighbouring Cl)"}, "I": {"Vzz_1e21_V_per_m2": 11.3, "asymmetry": 0.89, "isotope": "127I", "quadrupole_coupling_size_MHz": 189, "highest_NQR_line_MHz": 50.8}, "Cl": {"Vzz_1e21_V_per_m2": 8.67, "asymmetry": 0.0, "isotope": "35Cl", "quadrupole_coupling_size_MHz": 17.1, "highest_NQR_line_MHz": 8.56}}}, "structure": {"cell": {"a": 9.681, "c": 5.392}, "sites": [["Pa", "2a", 0, 0, 0], ["I", "8h", 0.0843, 0.2859, 0], ["Cl", "2b", 0, 0, 0.5]], "relaxed_in": "r²SCAN+rVV10", "starting_structure": "a calculated one from the Alexandria database"}, "ground_state": {"method": "r²SCAN+rVV10", "program": "dft", "energy_above_hull_meV_per_atom": 32, "magnetic_order": "none"}, "notes_on_the_results": {"notes": ["Where the asymmetry is near 1, Vzz's sign and axis say little."]}, "run_times": {"this_property": ["r²SCAN+rVV10 single point with electric field gradients (6 atoms, 160 k-points, 800 eV cutoff): 3.1 min on 4 vCPUs (Intel Xeon)."]}}